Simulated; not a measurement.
{"material": "Ta₃Au on GaP(110)", "family": "metallic compounds on III–V and II–VI semiconductors", "design": {"semiconductor": "GaP", "face": "(110)", "contact": "Ta3Au"}, "name": "Ta₃Au on GaP(110)", "semiconductor": "GaP", "semiconductor_face": "(110)", "contact": "Ta3Au", "contact_structure": "relaxed from COD 1510309", "contact_space_group": "Pm-3n", "spin": "none, so any magnetic order is left out", "terminating_element": null, "segregated_element": null, "method": "Periodic cells of alternating semiconductor and contact, each with two interfaces and its own orientation of the contact, which takes the strain. The learned potential PET-MAD chose each cell's endings and arrangement. Our DFT code then relaxed all but the semiconductor's middle in r²SCAN (PAW, 480 eV). A barrier joins r²SCAN's Fermi level to the bulk's HSE06 band edges through the electrostatic potential in that middle, with spin–orbit coupling in the valence edge. It and the interface energy are means of the cell's two interfaces. The interface energy is against the bulk semiconductor and the strained contact, whose strain energy is the learned potential's, at the chemical potentials given, which are in the middle of any range that is left free, and against the pure element for any added atoms. That with no reservoir has each cell at the potentials that favour it least, of those that the two crystals allow. A relaxation has settled once its forces are under 0.12 eV/Å and the next step promises under 0.03 eV, or once they are under 0.35 eV/Å and two steps have gained under 0.03 eV.", "check_against_measurements": {"summary": "This method failed its comparison with measurements on such contacts. Against 47 published barriers of cleanly laid contacts on III–V crystals, nearly all pure metals and two on an antimony-covered face, it was 0.30 eV off (root mean square), and 0.19 eV too low on average. The difference between two contacts on one crystal was 0.22 eV off, which is worse than the 0.17 eV of predicting none, though the difference between two semiconductors under one metal did beat that. These compounds, the ordered alloys and interface energies are unchecked. So these values are this method's, and aren't known to be a real contact's.", "properties": {}}, "notes": ["every interface is clean and at 0 K; the search lets the outer 3 to 4 Å of each crystal mix, which for a reactive metal can take up most or all of the contact, as that may be only 11 Å thick", "the search is short and can miss the lowest arrangement, and the barriers have no image lowering or band bending", "the k-mesh is shifted to leave out the zone's centre, so states at a band's very edge aren't sampled; a negative barrier means that the Fermi level lies in the band, and its size is rough", "VASP supplied the band edges' small steps from the k-mesh to the true extrema, and the spin–orbit shift"], "caution": "Some of these results are doubtful; see the notes after them.", "electron_barrier_eV": 1.2, "hole_barrier_eV": 1.04, "hse06_band_gap_eV": 2.23, "interface_energy_J_per_m2": 0.73, "interface_energy_with_no_reservoir_J_per_m2": 0.95, "values_are": "means over the cells", "cells_without_a_result": 0, "barrier_standard_error_eV": 0.08, "barrier_standard_error_is": "from these cells' scatter", "chemical_potentials_against_the_elements_eV": {"Ga": -0.53, "P": -0.53, "Ta": -0.04, "Au": -0.12}, "cells": [{"contact_face": "(110)", "contact_strains_percent": [4.6, 4.6], "area_angstrom2": 42.0, "formula": "Au6Ga25P30Ta21", "electron_barrier_eV": 1.38, "hole_barrier_eV": 0.85, "interface_energy_J_per_m2": 0.48, "k_mesh": [6, 4, 1], "largest_force_eV_per_angstrom": 0.08, "relaxation_settled": true, "thickest_mixed_layer_angstrom": 0.2, "contact_atoms": 27, "contact_atoms_over_3.6_angstrom_from_the_semiconductors": 15, "structure_from_the_learned_potential": {"lattice_angstrom": [[0.0, 5.45, 0.0], [-7.707, 0.0, 0.0], [-2.057, -0.029, 37.761]], "species": ["Au", "Au", "Ta", "Ta", "Ta", "Ta", "P", "P", "Ta", "P", "P", "Ga", "Ga", "P", "P", "Ga", "P", "Ga", "Ga", "Ga", "P", "P", "Ga", "P", "Ga", "P", "Ga", "P", "Ga", "P", "Ga", "P", "Ga", "P", "Ga", "P", "Ga", "P", "Ga", "P", "Ga", "P", "Ga", "P", "Ga", "P", "Ga", "P", "Ga", "P", "P", "P", "Ga", "Ga", "Ga", "Ga", "P", "P", "P", "P", "P", "Ga", "Ta", "Ta", "Ta", "Ta", "Au", "Au", "Ta", "Ta", "Ta", "Ta", "Ta", "Ta", "Au", "Au", "Ta", "Ta", "Ta", "Ta", "Ta", "Ta"], "cartesian_positions_angstrom": [[-6.37, 1.246, -16.604], [-2.419, 4.176, -16.41], [-5.22, 3.932, -15.558], [-3.629, 1.391, -15.337], [-0.512, 2.672, -14.815], [-0.155, 5.367, -14.389], [-5.869, 2.164, -13.83], [-5.289, 5.506, -13.707], [-3.016, 4.525, -13.658], [-2.054, 1.355, -13.322], [-0.061, 4.233, -11.816], [-5.829, 2.863, -11.54], [-1.846, 2.725, -11.354], [-3.791, 4.028, -11.377], [-5.803, 1.369, -9.703], [-7.695, 5.417, -9.722], [-1.877, 1.331, -9.522], [-3.845, 5.503, -9.572], [-5.782, 2.705, -7.735], [-1.911, 2.748, -7.655], [-7.685, 4.086, -7.749], [-3.863, 4.088, -7.683], [-3.858, 0.004, -5.765], [-5.78, 1.364, -5.792], [0.011, -0.005, -5.794], [-1.921, 1.354, -5.766], [-1.927, 2.725, -3.854], [-3.854, 4.088, -3.854], [-5.781, 2.725, -3.854], [0.0, 4.088, -3.854], [0.0, 0.0, -1.927], [-1.927, 1.362, -1.927], [-3.854, 0.0, -1.927], [-5.781, 1.362, -1.927], [-5.781, 2.725, 0.0], [0.0, 4.088, 0.0], [-1.927, 2.725, 0.0], [-3.854, 4.088, 0.0], [-3.854, 0.0, 1.927], [-5.781, 1.362, 1.927], [0.0, 0.0, 1.927], [-1.927, 1.362, 1.927], [-1.927, 2.725, 3.854], [-3.854, 4.088, 3.854], [-5.781, 2.725, 3.854], [0.0, 4.088, 3.854], [-0.003, 0.042, 5.731], [-1.953, 1.373, 5.799], [-3.861, -0.026, 5.803], [-5.764, 1.362, 5.8], [-7.68, 4.042, 7.552], [-3.879, 4.099, 7.776], [-1.926, 2.77, 7.732], [-5.78, 2.702, 7.763], [-7.709, 5.42, 9.377], [-3.945, 5.62, 9.581], [-1.893, 1.321, 9.589], [-5.919, 1.486, 9.823], [-0.264, 4.032, 11.307], [-3.536, 2.766, 11.618], [-4.107, 4.86, 11.825], [-0.967, 1.499, 11.832], [-6.06, 2.613, 12.313], [-6.43, 5.363, 12.768], [-1.861, 4.033, 13.25], [-3.397, 1.183, 13.485], [-0.609, 1.438, 14.43], [-4.592, 3.905, 14.535], [-7.465, 4.087, 15.107], [-5.485, 1.243, 15.174], [-2.596, 2.646, 16.07], [-2.567, 5.359, 16.023], [-7.367, 1.264, 17.028], [-5.614, 4.019, 17.04], [-0.686, 3.988, 17.851], [-4.528, 1.268, 17.85], [-1.752, 1.28, 18.645], [-3.542, 3.996, 18.675], [-6.406, 2.649, 19.661], [-6.438, 5.38, 19.638], [-3.584, 1.348, 20.588], [-1.655, 3.995, 20.524]]}, "structure_relaxed_in_r2scan": {"lattice_angstrom": [[0.0, 5.45, 0.0], [-7.707, 0.0, 0.0], [-2.029, -0.011, 37.842]], "species": ["Au", "Au", "Ta", "Ta", "Ta", "Ta", "P", "P", "Ta", "P", "P", "Ga", "Ga", "P", "P", "Ga", "P", "Ga", "Ga", "Ga", "P", "P", "Ga", "P", "Ga", "P", "Ga", "P", "Ga", "P", "Ga", "P", "Ga", "P", "Ga", "P", "Ga", "P", "Ga", "P", "Ga", "P", "Ga", "P", "Ga", "P", "Ga", "P", "Ga", "P", "P", "P", "Ga", "Ga", "Ga", "Ga", "P", "P", "P", "P", "P", "Ga", "Ta", "Ta", "Ta", "Ta", "Au", "Au", "Ta", "Ta", "Ta", "Ta", "Ta", "Ta", "Au", "Au", "Ta", "Ta", "Ta", "Ta", "Ta", "Ta"], "cartesian_positions_angstrom": [[-6.434, 1.209, -16.607], [-2.507, 4.221, -16.418], [-5.312, 3.916, -15.606], [-3.701, 1.498, -15.306], [-0.589, 2.703, -14.887], [-0.177, 5.371, -14.36], [-6.001, 2.17, -13.864], [-5.302, 5.519, -13.766], [-3.027, 4.583, -13.711], [-2.05, 1.401, -13.334], [-0.077, 4.247, -11.833], [-5.844, 2.857, -11.577], [-1.839, 2.698, -11.351], [-3.778, 4.007, -11.418], [-5.801, 1.377, -9.716], [-7.688, 5.407, -9.734], [-1.872, 1.317, -9.507], [-3.843, 5.5, -9.612], [-5.777, 2.706, -7.738], [-1.912, 2.751, -7.654], [-7.682, 4.084, -7.752], [-3.86, 4.093, -7.707], [-3.856, -0.001, -5.777], [-5.774, 1.365, -5.792], [0.015, -0.006, -5.802], [-1.92, 1.355, -5.763], [-1.927, 2.725, -3.854], [-3.854, 4.088, -3.854], [-5.781, 2.725, -3.854], [0.0, 4.088, -3.854], [0.0, 0.0, -1.927], [-1.927, 1.362, -1.927], [-3.854, 0.0, -1.927], [-5.781, 1.362, -1.927], [-5.781, 2.725, 0.0], [0.0, 4.088, 0.0], [-1.927, 2.725, 0.0], [-3.854, 4.088, 0.0], [-3.854, 0.0, 1.927], [-5.781, 1.362, 1.927], [0.0, 0.0, 1.927], [-1.927, 1.362, 1.927], [-1.927, 2.725, 3.854], [-3.854, 4.088, 3.854], [-5.781, 2.725, 3.854], [0.0, 4.088, 3.854], [0.003, 0.044, 5.73], [-1.942, 1.378, 5.808], [-3.844, -0.024, 5.801], [-5.752, 1.359, 5.794], [-7.67, 4.042, 7.557], [-3.86, 4.105, 7.782], [-1.91, 2.756, 7.755], [-5.762, 2.706, 7.745], [-7.68, 5.406, 9.395], [-3.928, 5.615, 9.605], [-1.871, 1.322, 9.637], [-5.897, 1.5, 9.781], [-0.219, 4.053, 11.37], [-3.469, 2.852, 11.664], [-4.214, 4.914, 11.866], [-0.979, 1.471, 11.884], [-6.012, 2.616, 12.211], [-6.494, 5.428, 12.902], [-1.895, 4.195, 13.286], [-3.482, 1.224, 13.552], [-0.673, 1.544, 14.442], [-4.626, 3.916, 14.549], [-7.564, 4.18, 15.198], [-5.554, 1.304, 15.21], [-2.612, 2.689, 16.142], [-2.601, 5.418, 16.074], [-7.421, 1.306, 17.087], [-5.634, 4.038, 17.094], [-0.732, 4.025, 17.926], [-4.567, 1.329, 17.866], [-1.779, 1.296, 18.705], [-3.596, 4.044, 18.737], [-6.449, 2.68, 19.712], [-6.437, 5.395, 19.653], [-3.693, 1.423, 20.61], [-1.718, 4.037, 20.58]]}}, {"contact_face": "(210)", "contact_strains_percent": [4.6, -0.8], "area_angstrom2": 63.0, "formula": "Au12Ga36P39Ta36", "electron_barrier_eV": 1.0, "hole_barrier_eV": 1.24, "interface_energy_J_per_m2": 0.76, "k_mesh": [6, 2, 1], "largest_force_eV_per_angstrom": 0.082, "relaxation_settled": true, "thickest_mixed_layer_angstrom": 0.5, "contact_atoms": 48, "contact_atoms_over_3.6_angstrom_from_the_semiconductors": 28, "structure_from_the_learned_potential": {"lattice_angstrom": [[0.0, 5.45, 0.0], [-11.561, 0.0, 0.0], [5.54, 1.898, 37.448]], "species": ["Ta", "Au", "Ta", "Ta", "Ta", "Au", "Ta", "Ta", "Ta", "Au", "Ga", "P", "P", "Ga", "P", "Ta", "Ga", "P", "Ga", "P", "P", "Ga", "Ga", "Ga", "Ga", "P", "Ga", "P", "P", "Ga", "P", "Ga", "P", "Ga", "P", "Ga", "P", "Ga", "P", "Ga", "P", "Ga", "P", "Ga", "P", "Ga", "P", "Ga", "P", "Ga", "P", "Ga", "P", "Ga", "P", "Ga", "P", "Ga", "P", "Ga", "P", "Ga", "P", "Ga", "P", "Ga", "P", "Ga", "P", "Ga", "P", "P", "P", "P", "Ga", "Ga", "Ga", "Ga", "Ga", "Ga", "P", "P", "P", "P", "P", "P", "Ta", "Ta", "Ta", "Ta", "Au", "Ta", "Au", "Ta", "Ta", "Ta", "Au", "Ta", "Ta", "Ta", "Au", "Ta", "Ta", "Ta", "Ta", "Au", "Ta", "Ta", "Au", "Ta", "Ta", "Ta", "Ta", "Au", "Ta", "Ta", "Au", "Ta", "Ta", "Ta", "Ta", "Au", "Ta"], "cartesian_positions_angstrom": [[-8.483, 2.612, -15.645], [-1.509, 2.583, -15.078], [-6.142, 2.466, -14.564], [-10.852, 3.959, -13.964], [-10.823, 1.235, -13.891], [-5.113, 5.293, -13.828], [-8.05, 5.382, -13.834], [-2.238, 5.347, -13.69], [-3.766, 2.591, -13.444], [-8.457, 2.559, -12.836], [-1.472, 2.108, -12.094], [-0.43, 5.207, -12.105], [-3.736, 4.46, -11.882], [-5.911, 2.427, -11.788], [-7.256, 4.445, -11.629], [-9.6, 5.304, -11.567], [-10.573, 2.794, -11.369], [-1.882, 1.442, -9.715], [-3.793, 5.502, -9.72], [-5.74, 1.408, -9.648], [-9.711, 1.398, -9.581], [-0.068, 5.406, -9.542], [-7.617, 5.481, -9.5], [-1.95, 2.706, -7.731], [-5.728, 2.753, -7.716], [-3.829, 4.129, -7.774], [-9.633, 2.754, -7.613], [-7.688, 4.069, -7.658], [-0.022, 4.043, -7.66], [-0.022, 0.006, -5.759], [-1.939, 1.362, -5.794], [-7.682, 0.013, -5.749], [-9.631, 1.333, -5.762], [-3.847, -0.012, -5.79], [-5.762, 1.371, -5.799], [-9.634, 2.725, -3.854], [0.0, 4.088, -3.854], [-5.781, 2.725, -3.854], [-7.708, 4.088, -3.854], [-1.927, 2.725, -3.854], [-3.854, 4.088, -3.854], [-7.708, 0.0, -1.927], [-9.634, 1.362, -1.927], [-3.854, 0.0, -1.927], [-5.781, 1.362, -1.927], [0.0, 0.0, -1.927], [-1.927, 1.362, -1.927], [-5.781, 2.725, 0.0], [-7.708, 4.088, 0.0], [-1.927, 2.725, 0.0], [-3.854, 4.088, 0.0], [-9.634, 2.725, 0.0], [0.0, 4.088, 0.0], [-3.854, 0.0, 1.927], [-5.781, 1.362, 1.927], [0.0, 0.0, 1.927], [-1.927, 1.362, 1.927], [-7.708, 0.0, 1.927], [-9.634, 1.362, 1.927], [-1.927, 2.725, 3.854], [-3.854, 4.088, 3.854], [-9.634, 2.725, 3.854], [0.0, 4.088, 3.854], [-5.781, 2.725, 3.854], [-7.708, 4.088, 3.854], [0.006, 0.003, 5.772], [-1.931, 1.351, 5.764], [-7.713, -0.003, 5.763], [-9.63, 1.362, 5.812], [-3.868, 0.009, 5.728], [-5.795, 1.364, 5.825], [-3.872, 4.086, 7.629], [-7.715, 4.06, 7.705], [-11.557, 4.063, 7.696], [-1.917, 2.732, 7.664], [-5.77, 2.733, 7.761], [-9.663, 2.695, 7.766], [-3.82, 5.626, 9.39], [-7.712, 5.509, 9.488], [-0.078, 5.355, 9.656], [-1.884, 1.404, 9.584], [-9.714, 1.362, 9.766], [-5.81, 1.516, 9.887], [-3.644, 4.01, 11.039], [-7.583, 4.155, 11.474], [-0.521, 4.045, 11.771], [-8.028, 1.46, 11.898], [-2.237, 2.21, 11.932], [-5.353, 5.6, 12.16], [-5.431, 2.864, 12.187], [-10.863, 1.79, 12.066], [-9.901, 4.606, 12.664], [-3.003, 4.547, 13.373], [-7.597, 4.452, 13.946], [-3.513, 1.705, 14.261], [-9.248, 1.718, 14.317], [-6.427, 1.646, 14.462], [-0.617, 3.127, 14.273], [-0.63, 0.417, 14.232], [-5.284, 4.396, 15.009], [-9.924, 4.452, 15.524], [-2.932, 4.476, 16.112], [-10.453, 1.729, 16.612], [-7.611, 0.339, 16.735], [-7.594, 3.061, 16.707], [-1.767, 1.752, 16.57], [-4.646, 1.718, 16.661], [-0.633, 4.487, 17.204], [-5.268, 4.442, 17.838], [-9.891, 4.429, 18.396], [-5.862, 1.719, 18.97], [-2.936, 0.386, 18.941], [-2.92, 3.103, 18.937], [-8.773, 1.711, 19.005], [-0.091, 1.734, 18.955], [-7.598, 4.438, 19.567], [-0.626, 4.464, 20.082], [-5.245, 4.47, 20.674], [-1.197, 1.725, 21.319], [-9.89, 0.35, 21.32], [-9.891, 3.073, 21.319], [-4.106, 1.769, 21.242], [-7.051, 1.751, 21.321]]}, "structure_relaxed_in_r2scan": {"lattice_angstrom": [[0.0, 5.45, 0.0], [-11.561, 0.0, 0.0], [5.618, 1.749, 37.534]], "species": ["Ta", "Au", "Ta", "Ta", "Ta", "Au", "Ta", "Ta", "Ta", "Au", "Ga", "P", "P", "Ga", "P", "Ta", "Ga", "P", "Ga", "P", "P", "Ga", "Ga", "Ga", "Ga", "P", "Ga", "P", "P", "Ga", "P", "Ga", "P", "Ga", "P", "Ga", "P", "Ga", "P", "Ga", "P", "Ga", "P", "Ga", "P", "Ga", "P", "Ga", "P", "Ga", "P", "Ga", "P", "Ga", "P", "Ga", "P", "Ga", "P", "Ga", "P", "Ga", "P", "Ga", "P", "Ga", "P", "Ga", "P", "Ga", "P", "P", "P", "P", "Ga", "Ga", "Ga", "Ga", "Ga", "Ga", "P", "P", "P", "P", "P", "P", "Ta", "Ta", "Ta", "Ta", "Au", "Ta", "Au", "Ta", "Ta", "Ta", "Au", "Ta", "Ta", "Ta", "Au", "Ta", "Ta", "Ta", "Ta", "Au", "Ta", "Ta", "Au", "Ta", "Ta", "Ta", "Ta", "Au", "Ta", "Ta", "Au", "Ta", "Ta", "Ta", "Ta", "Au", "Ta"], "cartesian_positions_angstrom": [[-8.568, 2.805, -15.68], [-1.54, 2.598, -15.123], [-6.184, 2.591, -14.614], [-10.913, 4.112, -14.049], [-10.826, 1.376, -13.922], [-5.146, 5.32, -13.907], [-8.094, 5.454, -13.863], [-2.24, 5.41, -13.712], [-3.82, 2.63, -13.46], [-8.483, 2.651, -12.865], [-1.547, 2.182, -12.062], [-0.426, 5.339, -12.159], [-3.638, 4.432, -11.885], [-5.978, 2.388, -11.806], [-7.212, 4.504, -11.715], [-9.628, 5.429, -11.616], [-10.609, 2.886, -11.395], [-1.89, 1.422, -9.683], [-3.808, 5.495, -9.73], [-5.782, 1.377, -9.666], [-9.71, 1.431, -9.583], [-0.036, 5.426, -9.544], [-7.68, 5.445, -9.548], [-1.952, 2.708, -7.73], [-5.742, 2.742, -7.742], [-3.837, 4.12, -7.775], [-9.64, 2.758, -7.624], [-7.694, 4.067, -7.674], [-0.026, 4.053, -7.664], [-0.021, 0.005, -5.772], [-1.942, 1.366, -5.785], [-7.683, 0.008, -5.769], [-9.633, 1.338, -5.762], [-3.852, -0.012, -5.802], [-5.763, 1.375, -5.801], [-9.634, 2.725, -3.854], [0.0, 4.088, -3.854], [-5.781, 2.725, -3.854], [-7.708, 4.088, -3.854], [-1.927, 2.725, -3.854], [-3.854, 4.088, -3.854], [-7.708, 0.0, -1.927], [-9.634, 1.362, -1.927], [-3.854, 0.0, -1.927], [-5.781, 1.362, -1.927], [0.0, 0.0, -1.927], [-1.927, 1.362, -1.927], [-5.781, 2.725, 0.0], [-7.708, 4.088, 0.0], [-1.927, 2.725, 0.0], [-3.854, 4.088, 0.0], [-9.634, 2.725, 0.0], [0.0, 4.088, 0.0], [-3.854, 0.0, 1.927], [-5.781, 1.362, 1.927], [0.0, 0.0, 1.927], [-1.927, 1.362, 1.927], [-7.708, 0.0, 1.927], [-9.634, 1.362, 1.927], [-1.927, 2.725, 3.854], [-3.854, 4.088, 3.854], [-9.634, 2.725, 3.854], [0.0, 4.088, 3.854], [-5.781, 2.725, 3.854], [-7.708, 4.088, 3.854], [0.01, 0.007, 5.789], [-1.925, 1.366, 5.78], [-7.721, 0.002, 5.768], [-9.631, 1.382, 5.824], [-3.86, 0.017, 5.738], [-5.795, 1.36, 5.807], [-3.871, 4.081, 7.619], [-7.709, 4.076, 7.694], [-11.553, 4.08, 7.71], [-1.911, 2.744, 7.701], [-5.774, 2.732, 7.748], [-9.656, 2.709, 7.815], [-3.838, 5.619, 9.375], [-7.654, 5.514, 9.505], [-0.041, 5.386, 9.672], [-1.899, 1.392, 9.615], [-9.674, 1.364, 9.786], [-5.767, 1.546, 9.854], [-3.639, 4.077, 11.088], [-7.648, 4.164, 11.495], [-0.462, 3.974, 11.677], [-8.014, 1.437, 11.914], [-2.219, 2.303, 11.968], [-5.408, 5.64, 12.234], [-5.479, 2.906, 12.157], [-10.824, 1.845, 12.069], [-9.925, 4.666, 12.717], [-2.96, 4.8, 13.391], [-7.564, 4.568, 13.948], [-3.551, 1.938, 14.277], [-9.255, 1.7, 14.374], [-6.426, 1.784, 14.495], [-0.607, 3.244, 14.217], [-0.55, 0.538, 14.33], [-5.279, 4.505, 15.037], [-9.86, 4.393, 15.583], [-2.944, 4.53, 16.152], [-10.468, 1.683, 16.655], [-7.601, 0.401, 16.754], [-7.579, 3.111, 16.736], [-1.779, 1.864, 16.61], [-4.659, 1.705, 16.692], [-0.603, 4.594, 17.197], [-5.266, 4.399, 17.861], [-9.904, 4.504, 18.455], [-5.837, 1.738, 19.014], [-2.996, 0.436, 18.911], [-2.833, 3.16, 19.013], [-8.74, 1.837, 18.996], [-0.034, 1.888, 18.992], [-7.588, 4.561, 19.583], [-0.654, 4.674, 20.112], [-5.228, 4.436, 20.681], [-1.204, 1.847, 21.331], [-9.778, 0.358, 21.348], [-9.961, 3.104, 21.367], [-4.098, 1.798, 21.28], [-7.096, 1.676, 21.325]]}}, {"contact_face": "(100)", "contact_strains_percent": [4.6, -1.4], "area_angstrom2": 84.0, "formula": "Au22Ga52P53Ta58", "electron_barrier_eV": 1.15, "hole_barrier_eV": 1.09, "interface_energy_J_per_m2": 0.88, "k_mesh": [4, 4, 1], "largest_force_eV_per_angstrom": 0.093, "relaxation_settled": true, "thickest_mixed_layer_angstrom": 2.0, "contact_atoms": 80, "contact_atoms_over_3.6_angstrom_from_the_semiconductors": 51, "structure_from_the_learned_potential": {"lattice_angstrom": [[-7.707, 0.0, 0.0], [-3.854, -10.9, 0.0], [3.541, 0.29, 42.225]], "species": ["Au", "Ta", "Ta", "Ta", "Au", "Au", "Ta", "Ta", "Ta", "Ta", "Ta", "Ta", "P", "Ta", "Ta", "Au", "Ta", "Ta", "Au", "Ta", "Au", "P", "Ga", "Ga", "P", "Ga", "P", "P", "Ga", "P", "P", "Ga", "Ga", "Ga", "P", "P", "Ga", "Ga", "Ga", "P", "Ga", "Ga", "P", "P", "P", "Ga", "P", "Ga", "P", "Ga", "P", "Ga", "P", "Ga", "P", "Ga", "P", "Ga", "P", "Ga", "P", "Ga", "P", "Ga", "P", "Ga", "P", "Ga", "P", "Ga", "P", "Ga", "P", "Ga", "P", "Ga", "P", "Ga", "P", "Ga", "P", "Ga", "P", "Ga", "P", "Ga", "P", "Ga", "P", "Ga", "P", "Ga", "P", "Ga", "P", "Ga", "P", "Ga", "P", "Ga", "P", "P", "P", "P", "Ga", "Ga", "P", "Ga", "Ga", "Ga", "Ga", "P", "P", "Ga", "P", "Ga", "P", "Ga", "P", "Ga", "P", "P", "Ga", "Au", "P", "Au", "Ta", "Ta", "Au", "Ta", "Au", "Ta", "Ta", "Ga", "Ta", "Ta", "Ta", "Ta", "Ta", "Ta", "Ta", "Ta", "Au", "Au", "Ta", "Au", "Ta", "Ta", "Ta", "Ta", "Ta", "Ta", "Ta", "Ta", "Ta", "Au", "Au", "Au", "Ta", "Ta", "Ta", "Ta", "Ta", "Ta", "Au", "Au", "Au", "Ta", "Ta", "Ta", "Ta", "Ta", "Ta", "Ta", "Ta", "Ta", "Ta", "Ta", "Ta", "Au", "Au", "Au", "Ta", "Ta", "Ta"], "cartesian_positions_angstrom": [[-4.806, -2.474, -16.172], [-3.724, -7.082, -15.987], [-7.592, -3.404, -15.98], [-5.758, -5.364, -16.021], [-8.626, -6.152, -15.975], [-4.802, -9.765, -15.899], [-1.952, -1.679, -15.934], [-3.809, 0.182, -15.868], [-9.617, -8.944, -15.806], [-2.879, -4.322, -14.614], [-6.716, -0.805, -14.402], [-6.782, -7.918, -14.389], [-5.419, -3.814, -14.02], [-7.527, -5.057, -13.535], [-3.967, -1.852, -13.532], [-4.744, -6.221, -13.52], [-2.024, 0.199, -13.472], [-9.607, -6.889, -13.423], [-0.992, -2.491, -13.442], [-3.765, -8.91, -13.386], [-8.656, -9.849, -13.32], [-7.725, -0.145, -12.07], [-2.239, -4.284, -12.086], [-6.286, -2.631, -12.038], [-7.593, -6.852, -11.752], [-5.91, -8.612, -11.659], [-3.566, -0.471, -11.658], [-3.792, -7.064, -11.456], [-9.453, -8.434, -11.294], [-5.806, -4.027, -9.861], [-1.962, -4.255, -9.748], [-7.651, -5.494, -9.697], [-7.685, 0.094, -9.666], [-3.942, -5.511, -9.582], [-5.727, -9.437, -9.468], [-9.562, -9.56, -9.345], [-3.735, 0.084, -9.402], [-5.793, -2.791, -7.823], [-1.918, -2.777, -7.808], [-7.706, -1.406, -7.832], [-5.765, -8.12, -7.574], [-9.621, -8.076, -7.561], [-7.675, -6.77, -7.694], [-3.848, -1.456, -7.694], [-3.87, -6.774, -7.613], [-7.692, -5.425, -5.764], [-9.636, -9.565, -5.752], [-3.851, -5.39, -5.733], [-5.779, -9.577, -5.754], [-3.852, -0.032, -5.777], [-5.785, -4.056, -5.81], [-0.001, -0.045, -5.822], [-1.906, -4.07, -5.813], [-5.781, -2.725, -3.854], [-7.708, -6.812, -3.854], [-1.927, -2.725, -3.854], [-3.854, -6.812, -3.854], [-5.781, -8.175, -3.854], [-3.854, -1.362, -3.854], [-9.634, -8.175, -3.854], [-7.708, -1.362, -3.854], [-3.854, 0.0, -1.927], [-5.781, -4.088, -1.927], [0.0, 0.0, -1.927], [-1.927, -4.088, -1.927], [-3.854, -5.45, -1.927], [-5.781, -9.538, -1.927], [-7.708, -5.45, -1.927], [-9.634, -9.538, -1.927], [-5.781, -8.175, 0.0], [-3.854, -1.362, 0.0], [-9.634, -8.175, 0.0], [-7.708, -1.362, 0.0], [-1.927, -2.725, 0.0], [-3.854, -6.812, 0.0], [-5.781, -2.725, 0.0], [-7.708, -6.812, 0.0], [-3.854, -5.45, 1.927], [-5.781, -9.538, 1.927], [-7.708, -5.45, 1.927], [-9.634, -9.538, 1.927], [-7.708, 0.0, 1.927], [-1.927, -4.088, 1.927], [-3.854, 0.0, 1.927], [-5.781, -4.088, 1.927], [-1.927, -2.725, 3.854], [-3.854, -6.812, 3.854], [-5.781, -2.725, 3.854], [-7.708, -6.812, 3.854], [-9.634, -8.175, 3.854], [-7.708, -1.362, 3.854], [-5.781, -8.175, 3.854], [-3.854, -1.362, 3.854], [-7.705, -0.046, 5.788], [-1.946, -4.042, 5.812], [-3.858, -0.059, 5.844], [-5.774, -4.054, 5.809], [-7.719, -5.381, 5.726], [-9.638, -9.593, 5.746], [-3.854, -5.422, 5.768], [-5.778, -9.595, 5.731], [-7.718, -6.843, 7.538], [-3.842, -6.801, 7.678], [-7.718, -1.416, 7.738], [-5.779, -8.125, 7.535], [-9.639, -8.15, 7.571], [-3.874, -1.372, 7.892], [-5.783, -2.753, 7.803], [-1.947, -2.763, 7.827], [-7.691, 0.138, 9.457], [-7.757, -5.585, 9.468], [-5.822, -9.523, 9.393], [-9.665, -9.402, 9.513], [-3.777, -5.482, 9.651], [-5.796, -4.276, 9.659], [-3.924, 0.112, 9.799], [-1.862, -4.13, 9.754], [-5.757, -8.283, 11.282], [-7.797, -6.941, 11.504], [-9.931, -8.47, 11.663], [-7.656, -0.233, 11.761], [-3.907, -6.726, 11.752], [-6.163, -4.005, 11.959], [-8.692, -3.483, 11.924], [-4.037, -0.075, 12.245], [-5.045, -9.581, 13.4], [-6.002, -6.711, 13.425], [-7.87, -8.691, 13.455], [-5.046, -2.212, 13.496], [-4.013, -4.932, 13.509], [-8.843, -5.912, 13.525], [-9.943, -10.442, 13.569], [-8.002, -1.459, 13.734], [-2.397, -2.986, 13.944], [-3.137, -7.659, 14.409], [-6.909, -4.068, 14.542], [-3.12, -0.448, 14.594], [-6.072, -8.678, 15.884], [-2.246, -5.093, 15.946], [-4.094, -10.434, 15.983], [-6.078, -1.391, 16.025], [-7.9, -6.795, 15.968], [-8.945, -9.494, 16.011], [-5.081, -5.927, 15.98], [-4.125, -3.185, 16.084], [-1.254, -2.344, 16.192], [-3.175, -7.733, 17.147], [-6.978, -4.118, 17.218], [-3.217, -0.434, 17.256], [-4.077, -5.057, 18.545], [-7.95, -1.391, 18.605], [-7.953, -8.649, 18.579], [-6.079, -6.796, 18.531], [-2.261, -3.148, 18.66], [-9.95, -10.4, 18.566], [-8.956, -5.903, 18.509], [-5.111, -2.278, 18.603], [-5.114, -9.534, 18.538], [-3.159, -7.729, 19.797], [-7.048, -4.107, 19.805], [-3.173, -0.45, 19.846], [-4.096, -3.148, 21.149], [-4.084, -10.394, 21.146], [-7.951, -6.797, 21.102], [-5.106, -5.912, 21.116], [-1.233, -2.264, 21.144], [-8.956, -9.538, 21.161], [-2.26, -5.063, 21.117], [-6.094, -1.383, 21.152], [-6.096, -8.662, 21.156], [-3.195, -7.73, 22.474], [-7.018, -4.089, 22.413], [-3.172, -0.443, 22.48], [-4.088, -5.026, 23.689], [-7.942, -1.376, 23.664], [-7.946, -8.647, 23.726], [-6.066, -6.793, 23.717], [-2.248, -3.136, 23.641], [-9.948, -10.39, 23.756], [-8.946, -5.915, 23.674], [-5.096, -2.258, 23.722], [-5.114, -9.544, 23.779], [-3.178, -7.728, 25.117], [-7.011, -4.084, 24.974], [-3.25, -0.391, 25.104]]}, "structure_relaxed_in_r2scan": {"lattice_angstrom": [[-7.707, 0.0, 0.0], [-3.854, -10.9, 0.0], [3.517, 0.285, 42.278]], "species": ["Au", "Ta", "Ta", "Ta", "Au", "Au", "Ta", "Ta", "Ta", "Ta", "Ta", "Ta", "P", "Ta", "Ta", "Au", "Ta", "Ta", "Au", "Ta", "Au", "P", "Ga", "Ga", "P", "Ga", "P", "P", "Ga", "P", "P", "Ga", "Ga", "Ga", "P", "P", "Ga", "Ga", "Ga", "P", "Ga", "Ga", "P", "P", "P", "Ga", "P", "Ga", "P", "Ga", "P", "Ga", "P", "Ga", "P", "Ga", "P", "Ga", "P", "Ga", "P", "Ga", "P", "Ga", "P", "Ga", "P", "Ga", "P", "Ga", "P", "Ga", "P", "Ga", "P", "Ga", "P", "Ga", "P", "Ga", "P", "Ga", "P", "Ga", "P", "Ga", "P", "Ga", "P", "Ga", "P", "Ga", "P", "Ga", "P", "Ga", "P", "Ga", "P", "Ga", "P", "P", "P", "P", "Ga", "Ga", "P", "Ga", "Ga", "Ga", "Ga", "P", "P", "Ga", "P", "Ga", "P", "Ga", "P", "Ga", "P", "P", "Ga", "Au", "P", "Au", "Ta", "Ta", "Au", "Ta", "Au", "Ta", "Ta", "Ga", "Ta", "Ta", "Ta", "Ta", "Ta", "Ta", "Ta", "Ta", "Au", "Au", "Ta", "Au", "Ta", "Ta", "Ta", "Ta", "Ta", "Ta", "Ta", "Ta", "Ta", "Au", "Au", "Au", "Ta", "Ta", "Ta", "Ta", "Ta", "Ta", "Au", "Au", "Au", "Ta", "Ta", "Ta", "Ta", "Ta", "Ta", "Ta", "Ta", "Ta", "Ta", "Ta", "Ta", "Au", "Au", "Au", "Ta", "Ta", "Ta"], "cartesian_positions_angstrom": [[-4.875, -2.515, -16.139], [-3.715, -7.133, -16.034], [-7.645, -3.448, -16.016], [-5.74, -5.346, -16.062], [-8.633, -6.199, -16.005], [-4.8, -9.808, -15.912], [-1.968, -1.699, -15.971], [-3.781, 0.182, -15.86], [-9.584, -8.983, -15.844], [-2.791, -4.323, -14.59], [-6.665, -0.769, -14.447], [-6.821, -7.959, -14.416], [-5.298, -3.906, -13.966], [-7.504, -5.041, -13.61], [-3.95, -1.846, -13.557], [-4.756, -6.294, -13.627], [-2.029, 0.197, -13.486], [-9.625, -6.85, -13.416], [-0.885, -2.438, -13.428], [-3.752, -8.922, -13.426], [-8.638, -9.852, -13.306], [-7.707, -0.207, -12.109], [-2.193, -4.135, -12.059], [-6.267, -2.747, -12.06], [-7.6, -6.752, -11.756], [-5.92, -8.541, -11.684], [-3.588, -0.485, -11.658], [-3.753, -7.047, -11.493], [-9.45, -8.44, -11.322], [-5.825, -4.02, -9.854], [-1.986, -4.243, -9.729], [-7.673, -5.486, -9.681], [-7.696, 0.099, -9.692], [-3.954, -5.523, -9.626], [-5.75, -9.434, -9.5], [-9.58, -9.544, -9.357], [-3.766, 0.088, -9.421], [-5.8, -2.776, -7.828], [-1.923, -2.769, -7.814], [-7.714, -1.389, -7.83], [-5.772, -8.127, -7.594], [-9.64, -8.073, -7.571], [-7.687, -6.773, -7.686], [-3.854, -1.441, -7.695], [-3.886, -6.767, -7.631], [-7.697, -5.421, -5.765], [-9.642, -9.558, -5.752], [-3.857, -5.392, -5.745], [-5.783, -9.57, -5.754], [-3.857, -0.027, -5.783], [-5.789, -4.05, -5.809], [-0.007, -0.04, -5.828], [-1.912, -4.064, -5.811], [-5.781, -2.725, -3.854], [-7.708, -6.812, -3.854], [-1.927, -2.725, -3.854], [-3.854, -6.812, -3.854], [-5.781, -8.175, -3.854], [-3.854, -1.362, -3.854], [-9.634, -8.175, -3.854], [-7.708, -1.362, -3.854], [-3.854, 0.0, -1.927], [-5.781, -4.088, -1.927], [0.0, 0.0, -1.927], [-1.927, -4.088, -1.927], [-3.854, -5.45, -1.927], [-5.781, -9.538, -1.927], [-7.708, -5.45, -1.927], [-9.634, -9.538, -1.927], [-5.781, -8.175, 0.0], [-3.854, -1.362, 0.0], [-9.634, -8.175, 0.0], [-7.708, -1.362, 0.0], [-1.927, -2.725, 0.0], [-3.854, -6.812, 0.0], [-5.781, -2.725, 0.0], [-7.708, -6.812, 0.0], [-3.854, -5.45, 1.927], [-5.781, -9.538, 1.927], [-7.708, -5.45, 1.927], [-9.634, -9.538, 1.927], [-7.708, 0.0, 1.927], [-1.927, -4.088, 1.927], [-3.854, 0.0, 1.927], [-5.781, -4.088, 1.927], [-1.927, -2.725, 3.854], [-3.854, -6.812, 3.854], [-5.781, -2.725, 3.854], [-7.708, -6.812, 3.854], [-9.634, -8.175, 3.854], [-7.708, -1.362, 3.854], [-5.781, -8.175, 3.854], [-3.854, -1.362, 3.854], [-7.706, -0.04, 5.788], [-1.946, -4.041, 5.807], [-3.858, -0.056, 5.849], [-5.775, -4.051, 5.808], [-7.718, -5.378, 5.728], [-9.636, -9.587, 5.744], [-3.855, -5.418, 5.768], [-5.779, -9.588, 5.735], [-7.718, -6.833, 7.542], [-3.843, -6.789, 7.678], [-7.719, -1.411, 7.73], [-5.779, -8.113, 7.541], [-9.641, -8.142, 7.573], [-3.867, -1.374, 7.884], [-5.783, -2.748, 7.808], [-1.937, -2.767, 7.827], [-7.716, 0.142, 9.454], [-7.754, -5.594, 9.49], [-5.838, -9.506, 9.392], [-9.683, -9.403, 9.508], [-3.794, -5.461, 9.654], [-5.813, -4.251, 9.668], [-3.931, 0.11, 9.8], [-1.859, -4.133, 9.75], [-5.76, -8.336, 11.329], [-7.809, -6.966, 11.497], [-9.955, -8.419, 11.639], [-7.677, -0.244, 11.746], [-3.951, -6.686, 11.742], [-6.143, -3.894, 11.961], [-8.695, -3.511, 11.932], [-4.023, -0.095, 12.262], [-5.051, -9.606, 13.429], [-6.048, -6.694, 13.411], [-7.89, -8.692, 13.458], [-5.025, -2.183, 13.517], [-4.054, -4.938, 13.557], [-8.902, -5.886, 13.558], [-9.962, -10.425, 13.554], [-7.982, -1.462, 13.742], [-2.388, -3.015, 13.955], [-3.18, -7.658, 14.39], [-6.908, -4.103, 14.545], [-3.132, -0.456, 14.623], [-6.075, -8.682, 15.915], [-2.286, -5.097, 15.997], [-4.086, -10.411, 16.0], [-6.105, -1.369, 16.073], [-7.918, -6.814, 16.009], [-8.96, -9.514, 15.994], [-5.134, -5.956, 16.015], [-4.166, -3.191, 16.101], [-1.292, -2.32, 16.205], [-3.165, -7.724, 17.168], [-6.975, -4.08, 17.227], [-3.198, -0.404, 17.287], [-4.091, -5.048, 18.528], [-7.943, -1.386, 18.614], [-7.967, -8.636, 18.571], [-6.075, -6.79, 18.59], [-2.24, -3.163, 18.692], [-9.907, -10.415, 18.582], [-8.939, -5.887, 18.534], [-5.096, -2.266, 18.639], [-5.087, -9.516, 18.595], [-3.122, -7.684, 19.84], [-7.049, -4.109, 19.842], [-3.149, -0.47, 19.881], [-4.073, -3.135, 21.162], [-4.086, -10.402, 21.172], [-7.929, -6.78, 21.119], [-5.064, -5.894, 21.142], [-1.191, -2.238, 21.174], [-8.942, -9.526, 21.17], [-2.216, -5.024, 21.145], [-6.085, -1.374, 21.194], [-6.079, -8.656, 21.203], [-3.201, -7.746, 22.471], [-6.982, -4.065, 22.44], [-3.121, -0.454, 22.492], [-4.113, -5.023, 23.741], [-7.926, -1.388, 23.738], [-7.956, -8.653, 23.759], [-6.053, -6.805, 23.72], [-2.221, -3.182, 23.653], [-9.926, -10.401, 23.757], [-8.924, -5.918, 23.661], [-5.059, -2.252, 23.742], [-5.078, -9.552, 23.814], [-3.117, -7.686, 25.119], [-7.022, -4.086, 25.021], [-3.254, -0.373, 25.128]]}}, {"contact_face": "(100)", "contact_strains_percent": [4.6, -1.4], "area_angstrom2": 84.0, "formula": "Au15Ga52P51Ta49", "electron_barrier_eV": 1.26, "hole_barrier_eV": 0.98, "interface_energy_J_per_m2": 0.81, "rough_electron_barriers_at_the_semiconductors_upper_and_lower_faces_from_the_field_in_its_middle_eV": [1.2, 1.31], "k_mesh": [6, 2, 1], "largest_force_eV_per_angstrom": 0.081, "relaxation_settled": true, "thickest_mixed_layer_angstrom": 0.4, "contact_atoms": 64, "contact_atoms_over_3.6_angstrom_from_the_semiconductors": 39, "structure_from_the_learned_potential": {"lattice_angstrom": [[0.0, 5.45, 0.0], [-15.415, 0.0, 0.0], [-2.585, -0.094, 38.036]], "species": ["Ta", "Ta", "Ta", "Au", "Ta", "Ta", "Au", "Ta", "Au", "Ta", "Ta", "Ta", "Ta", "Ta", "Ta", "P", "P", "P", "Ga", "P", "Ga", "Ga", "Ga", "P", "Ga", "Ga", "Ga", "P", "P", "P", "Ga", "Ga", "Ga", "Ga", "Ga", "P", "P", "P", "P", "Ga", "P", "Ga", "P", "Ga", "P", "Ga", "P", "Ga", "P", "Ga", "P", "Ga", "P", "Ga", "P", "Ga", "P", "Ga", "P", "Ga", "P", "Ga", "P", "Ga", "P", "Ga", "P", "Ga", "P", "Ga", "P", "Ga", "P", "Ga", "P", "Ga", "P", "Ga", "P", "Ga", "P", "Ga", "P", "Ga", "P", "Ga", "P", "Ga", "P", "Ga", "P", "Ga", "P", "Ga", "P", "P", "P", "P", "P", "Ga", "Ga", "Ga", "Ga", "Ga", "P", "P", "Ga", "P", "P", "Ga", "Ga", "Ta", "Ga", "Ga", "Ga", "P", "P", "P", "Ga", "Ta", "Ta", "Ta", "Ta", "Ta", "Au", "Ta", "Au", "Ta", "Ta", "Ta", "Au", "Ta", "Ta", "Ta", "Ta", "Ta", "Ta", "Ta", "Ta", "Ta", "Au", "Au", "Au", "Ta", "Ta", "Ta", "Ta", "Ta", "Ta", "Au", "Au", "Au", "Ta", "Ta", "Ta", "Ta", "Ta", "Ta", "Ta", "Ta", "Ta", "Ta", "Ta", "Ta", "Au", "Au", "Au"], "cartesian_positions_angstrom": [[-2.449, 4.665, -15.049], [-7.574, 4.624, -15.045], [-12.741, 4.638, -15.041], [-12.83, 1.876, -14.058], [-5.022, 3.3, -14.004], [-10.186, 3.283, -13.944], [-7.626, 1.876, -13.992], [-5.068, 0.567, -13.918], [-2.588, 1.915, -13.879], [-15.347, 3.327, -13.858], [-10.167, 0.583, -13.852], [-15.358, 0.588, -13.785], [-2.415, 4.753, -12.476], [-7.485, 4.657, -12.364], [-12.382, 4.551, -12.374], [-11.456, 2.023, -12.062], [-9.898, 4.633, -11.784], [-4.876, 4.595, -11.81], [-6.047, 2.148, -11.747], [-14.974, 4.694, -11.717], [-14.082, 2.095, -11.695], [-1.434, 2.333, -11.698], [-8.745, 2.232, -11.602], [-1.918, 1.222, -9.677], [-11.511, 5.485, -9.77], [-7.647, 5.362, -9.693], [-3.96, 5.427, -9.674], [-13.553, 1.34, -9.532], [-9.545, 1.39, -9.533], [-5.791, 1.413, -9.531], [-15.399, 5.362, -9.464], [-1.965, 2.654, -7.727], [-13.44, 2.756, -7.666], [-9.615, 2.784, -7.671], [-5.789, 2.768, -7.649], [-11.541, 4.137, -7.766], [-3.837, 4.074, -7.745], [-7.693, 4.118, -7.682], [-0.024, 3.979, -7.641], [-11.547, -0.002, -5.791], [-13.479, 1.349, -5.778], [-7.708, 0.026, -5.77], [-9.64, 1.377, -5.775], [-3.851, -0.015, -5.786], [-5.763, 1.359, -5.768], [-0.002, -0.003, -5.771], [-1.935, 1.342, -5.783], [-9.634, 2.725, -3.854], [-11.561, 4.088, -3.854], [-5.781, 2.725, -3.854], [-7.708, 4.088, -3.854], [-1.927, 2.725, -3.854], [-3.854, 4.088, -3.854], [-13.488, 2.725, -3.854], [0.0, 4.088, -3.854], [-7.708, 0.0, -1.927], [-9.634, 1.362, -1.927], [-3.854, 0.0, -1.927], [-5.781, 1.362, -1.927], [0.0, 0.0, -1.927], [-1.927, 1.362, -1.927], [-11.561, 0.0, -1.927], [-13.488, 1.362, -1.927], [-5.781, 2.725, 0.0], [-7.708, 4.088, 0.0], [-1.927, 2.725, 0.0], [-3.854, 4.088, 0.0], [-13.488, 2.725, 0.0], [0.0, 4.088, 0.0], [-9.634, 2.725, 0.0], [-11.561, 4.088, 0.0], [-3.854, 0.0, 1.927], [-5.781, 1.362, 1.927], [0.0, 0.0, 1.927], [-1.927, 1.362, 1.927], [-11.561, 0.0, 1.927], [-13.488, 1.362, 1.927], [-7.708, 0.0, 1.927], [-9.634, 1.362, 1.927], [-1.927, 2.725, 3.854], [-3.854, 4.088, 3.854], [-13.488, 2.725, 3.854], [0.0, 4.088, 3.854], [-9.634, 2.725, 3.854], [-11.561, 4.088, 3.854], [-5.781, 2.725, 3.854], [-7.708, 4.088, 3.854], [-0.003, -0.008, 5.791], [-1.924, 1.359, 5.764], [-11.569, -0.01, 5.794], [-13.49, 1.358, 5.779], [-7.724, 0.0, 5.76], [-9.645, 1.353, 5.788], [-3.845, 0.016, 5.765], [-5.788, 1.341, 5.766], [-7.717, 4.021, 7.654], [-0.026, 4.089, 7.728], [-3.852, 4.093, 7.69], [-11.551, 4.069, 7.746], [-5.763, 2.75, 7.632], [-13.507, 2.755, 7.681], [-1.928, 2.725, 7.672], [-9.665, 2.682, 7.727], [-7.613, 5.416, 9.484], [-13.505, 1.338, 9.517], [-2.003, 1.326, 9.574], [-11.634, 5.396, 9.696], [-5.723, 1.441, 9.59], [-9.59, 1.243, 9.652], [-15.389, 5.301, 9.782], [-3.904, 5.071, 9.84], [-3.7, 2.033, 11.326], [-9.061, 2.252, 11.704], [-0.98, 1.861, 11.741], [-13.772, 2.031, 11.736], [-2.314, 4.176, 11.718], [-7.454, 4.663, 11.716], [-12.639, 4.503, 11.804], [-6.373, 2.158, 11.759], [-15.253, 4.483, 12.38], [-4.888, 4.564, 12.375], [-10.165, 4.664, 12.466], [-2.461, 0.354, 13.719], [-7.665, 0.529, 13.811], [-10.304, 1.827, 13.833], [-12.764, 0.446, 13.92], [-5.009, 1.733, 13.903], [-7.654, 3.27, 13.903], [-2.462, 3.084, 13.952], [-12.752, 3.182, 13.998], [-15.314, 1.695, 14.086], [-15.299, 4.451, 15.059], [-5.038, 4.508, 15.025], [-10.175, 4.577, 15.037], [-6.322, 1.938, 16.416], [-1.194, 1.859, 16.5], [-11.457, 1.874, 16.47], [-3.74, 1.843, 16.418], [-14.006, 1.9, 16.502], [-8.871, 1.931, 16.393], [-2.467, 4.62, 16.398], [-12.755, 4.63, 16.481], [-7.599, 4.687, 16.399], [-5.034, 4.585, 17.68], [-15.331, 4.579, 17.723], [-10.17, 4.596, 17.709], [-2.489, 0.509, 19.021], [-12.739, 0.514, 19.039], [-7.609, 0.531, 18.978], [-5.035, 1.865, 18.995], [-15.312, 1.856, 19.028], [-10.159, 1.869, 19.004], [-2.488, 3.246, 19.018], [-12.741, 3.246, 19.045], [-7.607, 3.265, 18.969], [-5.032, 4.595, 20.308], [-15.325, 4.588, 20.328], [-10.192, 4.594, 20.32], [-6.325, 1.892, 21.53], [-1.207, 1.911, 21.529], [-11.46, 1.885, 21.561], [-3.746, 1.904, 21.63], [-14.019, 1.886, 21.574], [-8.873, 1.903, 21.577], [-2.466, 4.645, 21.636], [-12.759, 4.633, 21.625], [-7.61, 4.643, 21.544]]}, "structure_relaxed_in_r2scan": {"lattice_angstrom": [[0.0, 5.45, 0.0], [-15.415, 0.0, 0.0], [-2.601, -0.071, 38.061]], "species": ["Ta", "Ta", "Ta", "Au", "Ta", "Ta", "Au", "Ta", "Au", "Ta", "Ta", "Ta", "Ta", "Ta", "Ta", "P", "P", "P", "Ga", "P", "Ga", "Ga", "Ga", "P", "Ga", "Ga", "Ga", "P", "P", "P", "Ga", "Ga", "Ga", "Ga", "Ga", "P", "P", "P", "P", "Ga", "P", "Ga", "P", "Ga", "P", "Ga", "P", "Ga", "P", "Ga", "P", "Ga", "P", "Ga", "P", "Ga", "P", "Ga", "P", "Ga", "P", "Ga", "P", "Ga", "P", "Ga", "P", "Ga", "P", "Ga", "P", "Ga", "P", "Ga", "P", "Ga", "P", "Ga", "P", "Ga", "P", "Ga", "P", "Ga", "P", "Ga", "P", "Ga", "P", "Ga", "P", "Ga", "P", "Ga", "P", "P", "P", "P", "P", "Ga", "Ga", "Ga", "Ga", "Ga", "P", "P", "Ga", "P", "P", "Ga", "Ga", "Ta", "Ga", "Ga", "Ga", "P", "P", "P", "Ga", "Ta", "Ta", "Ta", "Ta", "Ta", "Au", "Ta", "Au", "Ta", "Ta", "Ta", "Au", "Ta", "Ta", "Ta", "Ta", "Ta", "Ta", "Ta", "Ta", "Ta", "Au", "Au", "Au", "Ta", "Ta", "Ta", "Ta", "Ta", "Ta", "Au", "Au", "Au", "Ta", "Ta", "Ta", "Ta", "Ta", "Ta", "Ta", "Ta", "Ta", "Ta", "Ta", "Ta", "Au", "Au", "Au"], "cartesian_positions_angstrom": [[-2.394, 4.52, -15.099], [-7.56, 4.701, -15.064], [-12.705, 4.589, -15.056], [-12.88, 1.805, -14.03], [-4.872, 3.219, -13.959], [-10.227, 3.244, -13.957], [-7.636, 1.994, -13.932], [-5.119, 0.49, -13.92], [-2.545, 1.682, -13.929], [-15.397, 3.244, -13.878], [-10.104, 0.513, -13.891], [-15.295, 0.488, -13.758], [-2.572, 4.602, -12.547], [-7.471, 4.641, -12.375], [-12.381, 4.493, -12.377], [-11.44, 1.98, -12.094], [-9.888, 4.612, -11.782], [-4.99, 4.523, -11.772], [-6.036, 2.114, -11.754], [-14.951, 4.64, -11.693], [-14.077, 2.204, -11.636], [-1.463, 2.204, -11.732], [-8.782, 2.318, -11.534], [-1.924, 1.23, -9.669], [-11.562, 5.506, -9.796], [-7.644, 5.377, -9.692], [-3.945, 5.408, -9.703], [-13.581, 1.36, -9.504], [-9.553, 1.362, -9.524], [-5.782, 1.399, -9.541], [-15.414, 5.365, -9.464], [-1.964, 2.665, -7.731], [-13.456, 2.766, -7.652], [-9.63, 2.781, -7.684], [-5.78, 2.76, -7.661], [-11.555, 4.144, -7.78], [-3.84, 4.081, -7.746], [-7.691, 4.1, -7.699], [-0.03, 3.997, -7.623], [-11.551, -0.002, -5.802], [-13.48, 1.354, -5.768], [-7.711, 0.019, -5.787], [-9.64, 1.38, -5.778], [-3.852, -0.014, -5.792], [-5.768, 1.359, -5.771], [-0.01, 0.009, -5.766], [-1.942, 1.35, -5.779], [-9.634, 2.725, -3.854], [-11.561, 4.088, -3.854], [-5.781, 2.725, -3.854], [-7.708, 4.088, -3.854], [-1.927, 2.725, -3.854], [-3.854, 4.088, -3.854], [-13.488, 2.725, -3.854], [0.0, 4.088, -3.854], [-7.708, 0.0, -1.927], [-9.634, 1.362, -1.927], [-3.854, 0.0, -1.927], [-5.781, 1.362, -1.927], [0.0, 0.0, -1.927], [-1.927, 1.362, -1.927], [-11.561, 0.0, -1.927], [-13.488, 1.362, -1.927], [-5.781, 2.725, 0.0], [-7.708, 4.088, 0.0], [-1.927, 2.725, 0.0], [-3.854, 4.088, 0.0], [-13.488, 2.725, 0.0], [0.0, 4.088, 0.0], [-9.634, 2.725, 0.0], [-11.561, 4.088, 0.0], [-3.854, 0.0, 1.927], [-5.781, 1.362, 1.927], [0.0, 0.0, 1.927], [-1.927, 1.362, 1.927], [-11.561, 0.0, 1.927], [-13.488, 1.362, 1.927], [-7.708, 0.0, 1.927], [-9.634, 1.362, 1.927], [-1.927, 2.725, 3.854], [-3.854, 4.088, 3.854], [-13.488, 2.725, 3.854], [0.0, 4.088, 3.854], [-9.634, 2.725, 3.854], [-11.561, 4.088, 3.854], [-5.781, 2.725, 3.854], [-7.708, 4.088, 3.854], [-0.008, -0.009, 5.805], [-1.928, 1.368, 5.773], [-11.571, -0.005, 5.798], [-13.495, 1.363, 5.784], [-7.732, 0.008, 5.758], [-9.653, 1.363, 5.785], [-3.849, 0.02, 5.772], [-5.79, 1.346, 5.756], [-7.721, 4.033, 7.639], [-0.03, 4.088, 7.75], [-3.865, 4.104, 7.698], [-11.559, 4.085, 7.748], [-5.772, 2.75, 7.631], [-13.503, 2.757, 7.693], [-1.944, 2.728, 7.698], [-9.669, 2.698, 7.73], [-7.645, 5.425, 9.482], [-13.501, 1.353, 9.538], [-2.039, 1.314, 9.578], [-11.628, 5.401, 9.712], [-5.748, 1.433, 9.565], [-9.604, 1.26, 9.64], [-15.389, 5.339, 9.782], [-3.955, 5.128, 9.818], [-3.708, 2.072, 11.363], [-9.114, 2.207, 11.714], [-0.97, 1.842, 11.724], [-13.754, 2.073, 11.754], [-2.3, 4.119, 11.725], [-7.492, 4.589, 11.71], [-12.704, 4.477, 11.787], [-6.384, 2.274, 11.699], [-15.266, 4.555, 12.385], [-4.85, 4.621, 12.366], [-10.254, 4.584, 12.521], [-2.401, 0.358, 13.692], [-7.586, 0.472, 13.775], [-10.238, 1.652, 13.885], [-12.813, 0.439, 13.904], [-5.055, 1.694, 13.874], [-7.652, 3.21, 13.988], [-2.526, 3.092, 13.979], [-12.597, 3.171, 13.98], [-15.3, 1.914, 14.069], [-15.298, 4.611, 15.066], [-5.018, 4.49, 15.056], [-10.122, 4.475, 15.087], [-6.29, 1.974, 16.457], [-1.171, 1.852, 16.556], [-11.445, 1.781, 16.484], [-3.715, 1.832, 16.376], [-13.985, 1.815, 16.508], [-8.857, 1.987, 16.396], [-2.43, 4.626, 16.432], [-12.734, 4.557, 16.455], [-7.571, 4.785, 16.436], [-5.011, 4.557, 17.729], [-15.286, 4.43, 17.74], [-10.17, 4.642, 17.727], [-2.464, 0.457, 19.019], [-12.633, 0.463, 19.058], [-7.606, 0.502, 19.068], [-4.954, 1.827, 19.013], [-15.244, 1.671, 19.055], [-10.097, 1.954, 19.019], [-2.401, 3.183, 19.02], [-12.769, 3.184, 19.03], [-7.518, 3.23, 18.922], [-5.028, 4.574, 20.322], [-15.298, 4.449, 20.335], [-10.134, 4.604, 20.315], [-6.32, 1.744, 21.534], [-1.182, 1.901, 21.518], [-11.446, 1.794, 21.529], [-3.74, 1.9, 21.677], [-14.002, 1.787, 21.659], [-8.868, 1.802, 21.639], [-2.436, 4.652, 21.625], [-12.722, 4.525, 21.595], [-7.59, 4.48, 21.595]]}}], "notes_on_the_results": {"notes": ["in cells 1 and 2 the two interfaces together are rich in the semiconductor's anions, as the search could choose among a face's endings and add atoms; a real contact with fewer to draw on could have another barrier", "in 1 of its 4 cells the two crystals have mixed, so the interface isn't abrupt: the barrier there is that of the mixed layer found, and not of the contact's own crystal and face, and the interface energy includes the heat of that reaction, as far as this thin cell and short search let it go", "the search could add or remove atoms at the chemical potentials given, as if from a reservoir, and the interface energy includes what that gained; had the two crystals been their only source, with pure elements left over, the same cells would give 0.95 J/m², or less if those elements reacted in turn"]}, "run_times": ["structure search with the learned potential PET-MAD, 4 runs (82 to 185 atoms): 285 to 925 s each on 16 vCPUs (AMD EPYC, Intel Xeon).", "r²SCAN relaxation in our DFT code, 4 runs (82 to 185 atoms): 148 to 1,140 s each on 16 vCPUs (AMD EPYC, Intel Xeon).", "r²SCAN single point in our DFT code (82 atoms): 311 s on 16 vCPUs (AMD EPYC).", "r²SCAN single point in our DFT code, 2 runs (123 to 167 atoms): 106 to 431 s each on 16 vCPUs (AMD EPYC, Intel Xeon).", "r²SCAN single point in our DFT code (185 atoms): 203 s on 60 vCPUs (AMD EPYC)."]}